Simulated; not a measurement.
{"material": "amorphous Zr₀.₈La₀.₂O₁.₆₃N₀.₁₈ on GaN", "family": "amorphous insulators on GaN and silicon carbide", "design": {"channel": "GaN", "host": "Zr", "guest": "La", "share": 0.2, "nitrogen": 0.1}, "what": "one periodic stack of amorphous Zr₀.₈La₀.₂O₁.₆₃N₀.₁₈ and GaN(0001), with two interfaces", "formula": "Ga120La7Zr28H18N127O65", "method": "Quenched from the melt with the learned potential PET-MAD, and partly relaxed in r²SCAN with the channel's inner planes held. The barriers use this stack's line-up, HSE06 edges for the channel, and dielectric-dependent PBE0 edges for the vibrating glass. The channel is two mirrored halves, whose backs are capped with hydrogen and face each other across a gap.", "check_against_measurements": {"summary": "Barriers for holes were compared with 18 photoemission values from three groups, mostly of simple oxides on GaN. A change of insulator within one group's values was 0.63 eV off, against 1.03 eV for predicting no change, but among the metal oxides alone it was hardly better than predicting no change. Barriers for electrons failed the same check (1.6 eV off, no better than no change), and oxynitrides, the interface's own dipole and the other properties are unchecked.", "properties": {"barrier for holes": {"bar": "missed, with an error in a change of 0.63 eV, where 0.5 was allowed and predicting no change gives 1.03", "least_change_taken_as_resolved": "0.65 eV"}}, "failed": {"barrier for electrons": "an error in a change of 1.63 eV, against a bar of 0.50 and 1.60 for predicting no change"}}, "known_limit": "Against 12 measured cases on GaN and SiC, ten of this method's conduction edges were within about 0.8 eV, as often high as low. MgO's was about 3 eV too low, and that of an oxide of Al and Ti 1.5 eV too high. So a change in the barrier for electrons between insulators was no better than predicting none.", "caveats": ["By our own rule, a cell is partly crystallised if its cations' strongest Bragg peak is over half a perfect crystal's. Glassy ones have 0.15 to 0.4 of it, and some lie between.", "The hybrid's gaps of these glasses can miss those of real films by about 2 eV either way. Silica's is 9.9 eV against a measured 8.9 (Afanas'ev and Stesmans, 2000), and MgO's barriers on GaN are 2.3 eV for holes and 0.1 for electrons, against a measured 1.2 and 2.8 (Supardan and colleagues, 2019)."], "against_photoemission": "This very pair wasn't compared. In the check's ZrO₂ on GaN, the insulator's conduction edge over the channel's valence edge is 0.32 eV below one group's measured value, and the barrier for holes is 0.75 eV above one group's measured value. Nitrogen moves the valence edge, and this design may miss by another amount.", "quench_ps": 13.8, "partly_crystallised": false, "strongest_bragg_peak_of_the_cations": 0.354, "barriers_ev": {"electrons": 1.334, "holes": 0.124}, "r2scan_gap_at_one_k_point_ev": 1.859, "largest_force_left_ev_angstrom": 0.747, "structure_from_learned_potential": {"lattice_angstrom": [[9.567, 5.524, 0.0], [-9.567, 5.524, 0.0], [0.0, 0.0, 45.115]], "sites_fractional": [["Ga", 0.004, 0.4997, 0.6224], ["Ga", 0.1659, 0.8348, 0.6215], ["Ga", 0.0006, 0.9986, 0.6203], ["Ga", 0.1704, 0.3344, 0.6219], ["Ga", 0.3358, 0.6679, 0.6199], ["Ga", 0.3359, 0.1657, 0.6211], ["Ga", 0.4982, 0.4985, 0.6225], ["Ga", 0.6655, 0.8352, 0.6203], ["Ga", 0.4951, 0.9968, 0.6215], ["Ga", 0.6714, 0.3383, 0.6247], ["Ga", 0.8321, 0.6682, 0.6191], ["Ga", 0.8302, 0.1684, 0.6192], ["N", 0.1669, 0.6681, 0.6082], ["N", 0.3313, 0.9989, 0.607], ["N", 0.1684, 0.1668, 0.6081], ["N", 0.335, 0.5001, 0.607], ["N", 0.5002, 0.8351, 0.6064], ["N", 0.5039, 0.3342, 0.6086], ["N", 0.6624, 0.6661, 0.6074], ["N", 0.8343, 0.0019, 0.6071], ["N", 0.6611, 0.1678, 0.6084], ["N", 0.8371, 0.5009, 0.6082], ["N", 0.0004, 0.8331, 0.6065], ["N", 0.0025, 0.3329, 0.6075], ["Ga", 0.1663, 0.6668, 0.5645], ["Ga", 0.333, 0.9998, 0.564], ["Ga", 0.1671, 0.167, 0.5644], ["Ga", 0.3339, 0.4998, 0.5641], ["Ga", 0.5, 0.8338, 0.5637], ["Ga", 0.5013, 0.3337, 0.5649], ["Ga", 0.6653, 0.6662, 0.564], ["Ga", 0.8335, 0.0001, 0.5638], ["Ga", 0.6651, 0.1671, 0.5646], ["Ga", 0.8337, 0.4992, 0.5646], ["Ga", 0.0006, 0.8334, 0.5636], ["Ga", 0.0011, 0.3338, 0.5642], ["N", 0.0, 0.5, 0.5502], ["N", 0.1667, 0.8333, 0.5502], ["N", 0.0, 0.0, 0.5502], ["N", 0.1667, 0.3333, 0.5502], ["N", 0.3333, 0.6667, 0.5502], ["N", 0.3333, 0.1667, 0.5502], ["N", 0.5, 0.5, 0.5502], ["N", 0.6667, 0.8333, 0.5502], ["N", 0.5, 0.0, 0.5502], ["N", 0.6667, 0.3333, 0.5502], ["N", 0.8333, 0.6667, 0.5502], ["N", 0.8333, 0.1667, 0.5502], ["Ga", 0.0, 0.5, 0.5068], ["Ga", 0.1667, 0.8333, 0.5068], ["Ga", 0.0, 0.0, 0.5068], ["Ga", 0.1667, 0.3333, 0.5068], ["Ga", 0.3333, 0.6667, 0.5068], ["Ga", 0.3333, 0.1667, 0.5068], ["Ga", 0.5, 0.5, 0.5068], ["Ga", 0.6667, 0.8333, 0.5068], ["Ga", 0.5, 0.0, 0.5068], ["Ga", 0.6667, 0.3333, 0.5068], ["Ga", 0.8333, 0.6667, 0.5068], ["Ga", 0.8333, 0.1667, 0.5068], ["N", 0.1667, 0.6667, 0.4926], ["N", 0.3333, 1.0, 0.4926], ["N", 0.1667, 0.1667, 0.4926], ["N", 0.3333, 0.5, 0.4926], ["N", 0.5, 0.8333, 0.4926], ["N", 0.5, 0.3333, 0.4926], ["N", 0.6667, 0.6667, 0.4926], ["N", 0.8333, 1.0, 0.4926], ["N", 0.6667, 0.1667, 0.4926], ["N", 0.8333, 0.5, 0.4926], ["N", 0.0, 0.8333, 0.4926], ["N", 1.0, 0.3333, 0.4926], ["Ga", 0.1667, 0.6667, 0.4492], ["Ga", 0.3333, 1.0, 0.4492], ["Ga", 0.1667, 0.1667, 0.4492], ["Ga", 0.3333, 0.5, 0.4492], ["Ga", 0.5, 0.8333, 0.4492], ["Ga", 0.5, 0.3333, 0.4492], ["Ga", 0.6667, 0.6667, 0.4492], ["Ga", 0.8333, 1.0, 0.4492], ["Ga", 0.6667, 0.1667, 0.4492], ["Ga", 0.8333, 0.5, 0.4492], ["Ga", 0.0, 0.8333, 0.4492], ["Ga", 1.0, 0.3333, 0.4492], ["N", 0.0, 0.5, 0.435], ["N", 0.1667, 0.8333, 0.435], ["N", 0.0, 0.0, 0.435], ["N", 0.1667, 0.3333, 0.435], ["N", 0.3333, 0.6667, 0.435], ["N", 0.3333, 0.1667, 0.435], ["N", 0.5, 0.5, 0.435], ["N", 0.6667, 0.8333, 0.435], ["N", 0.5, 0.0, 0.435], ["N", 0.6667, 0.3333, 0.435], ["N", 0.8333, 0.6667, 0.435], ["N", 0.8333, 0.1667, 0.435], ["Ga", 0.0, 0.5, 0.3916], ["Ga", 0.1667, 0.8333, 0.3916], ["Ga", 0.0, 0.0, 0.3916], ["Ga", 0.1667, 0.3333, 0.3916], ["Ga", 0.3333, 0.6667, 0.3916], ["Ga", 0.3333, 0.1667, 0.3916], ["Ga", 0.5, 0.5, 0.3916], ["Ga", 0.6667, 0.8333, 0.3916], ["Ga", 0.5, 0.0, 0.3916], ["Ga", 0.6667, 0.3333, 0.3916], ["Ga", 0.8333, 0.6667, 0.3916], ["Ga", 0.8333, 0.1667, 0.3916], ["N", 0.1667, 0.6667, 0.3775], ["N", 0.3333, 1.0, 0.3775], ["N", 0.1667, 0.1667, 0.3775], ["N", 0.3333, 0.5, 0.3775], ["N", 0.5, 0.8333, 0.3775], ["N", 0.5, 0.3333, 0.3775], ["N", 0.6667, 0.6667, 0.3775], ["N", 0.8333, 1.0, 0.3775], ["N", 0.6667, 0.1667, 0.3775], ["N", 0.8333, 0.5, 0.3775], ["N", 0.0, 0.8333, 0.3775], ["N", 1.0, 0.3333, 0.3775], ["H", 0.3333, 1.0, 0.3548], ["H", 0.1667, 0.1667, 0.3548], ["H", 0.3333, 0.5, 0.3548], ["H", 0.5, 0.8333, 0.3548], ["H", 0.6667, 0.6667, 0.3548], ["H", 0.6667, 0.1667, 0.3548], ["H", 0.8333, 0.5, 0.3548], ["H", 0.0, 0.8333, 0.3548], ["H", 1.0, 0.3333, 0.3548], ["Ga", 0.995, 0.4997, 0.0031], ["Ga", 0.1649, 0.8327, 0.009], ["Ga", 0.9984, 0.0026, 0.9994], ["Ga", 0.1651, 0.3309, 0.9981], ["Ga", 0.3231, 0.6582, 0.9985], ["Ga", 0.3364, 0.169, 0.997], ["Ga", 0.4998, 0.4964, 0.9993], ["Ga", 0.6608, 0.8288, 0.0008], ["Ga", 0.5061, 0.0009, 0.9974], ["Ga", 0.6696, 0.3347, 0.9993], ["Ga", 0.8276, 0.6665, 0.0025], ["Ga", 0.834, 0.1675, 0.002], ["N", 0.1642, 0.6656, 0.0157], ["N", 0.3354, 0.0005, 0.0121], ["N", 0.1688, 0.1657, 0.0126], ["N", 0.3321, 0.4966, 0.0133], ["N", 0.4921, 0.8288, 0.0128], ["N", 0.5002, 0.3303, 0.0137], ["N", 0.6612, 0.6635, 0.0154], ["N", 0.8299, 0.9971, 0.0146], ["N", 0.6648, 0.167, 0.0143], ["N", 0.8297, 0.5011, 0.0155], ["N", 0.9981, 0.8348, 0.0148], ["N", 0.002, 0.3353, 0.0149], ["Ga", 0.1672, 0.6648, 0.0591], ["Ga", 0.3368, 0.0033, 0.0576], ["Ga", 0.1676, 0.1672, 0.0566], ["Ga", 0.3333, 0.4992, 0.0568], ["Ga", 0.4986, 0.8328, 0.0567], ["Ga", 0.5004, 0.3333, 0.057], ["Ga", 0.6649, 0.6658, 0.0581], ["Ga", 0.8327, 0.9994, 0.0577], ["Ga", 0.6663, 0.1671, 0.0574], ["Ga", 0.8321, 0.4994, 0.0583], ["Ga", 0.9979, 0.8338, 0.0588], ["Ga", 0.001, 0.3331, 0.0579], ["N", 0.0, 0.5, 0.0718], ["N", 0.1667, 0.8333, 0.0718], ["N", 0.0, 0.0, 0.0718], ["N", 0.1667, 0.3333, 0.0718], ["N", 0.3333, 0.6667, 0.0718], ["N", 0.3333, 0.1667, 0.0718], ["N", 0.5, 0.5, 0.0718], ["N", 0.6667, 0.8333, 0.0718], ["N", 0.5, 0.0, 0.0718], ["N", 0.6667, 0.3333, 0.0718], ["N", 0.8333, 0.6667, 0.0718], ["N", 0.8333, 0.1667, 0.0718], ["Ga", 0.0, 0.5, 0.1151], ["Ga", 0.1667, 0.8333, 0.1151], ["Ga", 0.0, 0.0, 0.1151], ["Ga", 0.1667, 0.3333, 0.1151], ["Ga", 0.3333, 0.6667, 0.1151], ["Ga", 0.3333, 0.1667, 0.1151], ["Ga", 0.5, 0.5, 0.1151], ["Ga", 0.6667, 0.8333, 0.1151], ["Ga", 0.5, 0.0, 0.1151], ["Ga", 0.6667, 0.3333, 0.1151], ["Ga", 0.8333, 0.6667, 0.1151], ["Ga", 0.8333, 0.1667, 0.1151], ["N", 0.1667, 0.6667, 0.1293], ["N", 0.3333, 1.0, 0.1293], ["N", 0.1667, 0.1667, 0.1293], ["N", 0.3333, 0.5, 0.1293], ["N", 0.5, 0.8333, 0.1293], ["N", 0.5, 0.3333, 0.1293], ["N", 0.6667, 0.6667, 0.1293], ["N", 0.8333, 1.0, 0.1293], ["N", 0.6667, 0.1667, 0.1293], ["N", 0.8333, 0.5, 0.1293], ["N", 0.0, 0.8333, 0.1293], ["N", 1.0, 0.3333, 0.1293], ["Ga", 0.1667, 0.6667, 0.1727], ["Ga", 0.3333, 1.0, 0.1727], ["Ga", 0.1667, 0.1667, 0.1727], ["Ga", 0.3333, 0.5, 0.1727], ["Ga", 0.5, 0.8333, 0.1727], ["Ga", 0.5, 0.3333, 0.1727], ["Ga", 0.6667, 0.6667, 0.1727], ["Ga", 0.8333, 1.0, 0.1727], ["Ga", 0.6667, 0.1667, 0.1727], ["Ga", 0.8333, 0.5, 0.1727], ["Ga", 0.0, 0.8333, 0.1727], ["Ga", 1.0, 0.3333, 0.1727], ["N", 0.0, 0.5, 0.1869], ["N", 0.1667, 0.8333, 0.1869], ["N", 0.0, 0.0, 0.1869], ["N", 0.1667, 0.3333, 0.1869], ["N", 0.3333, 0.6667, 0.1869], ["N", 0.3333, 0.1667, 0.1869], ["N", 0.5, 0.5, 0.1869], ["N", 0.6667, 0.8333, 0.1869], ["N", 0.5, 0.0, 0.1869], ["N", 0.6667, 0.3333, 0.1869], ["N", 0.8333, 0.6667, 0.1869], ["N", 0.8333, 0.1667, 0.1869], ["Ga", 0.0, 0.5, 0.2303], ["Ga", 0.1667, 0.8333, 0.2303], ["Ga", 0.0, 0.0, 0.2303], ["Ga", 0.1667, 0.3333, 0.2303], ["Ga", 0.3333, 0.6667, 0.2303], ["Ga", 0.3333, 0.1667, 0.2303], ["Ga", 0.5, 0.5, 0.2303], ["Ga", 0.6667, 0.8333, 0.2303], ["Ga", 0.5, 0.0, 0.2303], ["Ga", 0.6667, 0.3333, 0.2303], ["Ga", 0.8333, 0.6667, 0.2303], ["Ga", 0.8333, 0.1667, 0.2303], ["N", 0.1667, 0.6667, 0.2445], ["N", 0.3333, 1.0, 0.2445], ["N", 0.1667, 0.1667, 0.2445], ["N", 0.3333, 0.5, 0.2445], ["N", 0.5, 0.8333, 0.2445], ["N", 0.5, 0.3333, 0.2445], ["N", 0.6667, 0.6667, 0.2445], ["N", 0.8333, 1.0, 0.2445], ["N", 0.6667, 0.1667, 0.2445], ["N", 0.8333, 0.5, 0.2445], ["N", 0.0, 0.8333, 0.2445], ["N", 1.0, 0.3333, 0.2445], ["H", 0.3333, 1.0, 0.2671], ["H", 0.1667, 0.1667, 0.2671], ["H", 0.3333, 0.5, 0.2671], ["H", 0.5, 0.8333, 0.2671], ["H", 0.6667, 0.6667, 0.2671], ["H", 0.6667, 0.1667, 0.2671], ["H", 0.8333, 0.5, 0.2671], ["H", 0.0, 0.8333, 0.2671], ["H", 1.0, 0.3333, 0.2671], ["O", 0.3543, 0.5536, 0.7933], ["O", 0.98, 0.9872, 0.9592], ["O", 0.8348, 0.1827, 0.9622], ["O", 0.2166, 0.4784, 0.902], ["Zr", 0.8516, 0.3334, 0.6898], ["La", 0.5187, 0.1303, 0.8461], ["O", 0.3675, 0.172, 0.9558], ["La", 0.2101, 0.2513, 0.881], ["Zr", 0.8638, 0.4072, 0.8715], ["O", 0.3577, 0.6753, 0.7151], ["O", 0.8207, 0.7587, 0.8576], ["Zr", 0.3158, 0.9959, 0.692], ["O", 0.8831, 0.3189, 0.9117], ["O", 0.5273, 0.0153, 0.9565], ["O", 0.6632, 0.7248, 0.9002], ["O", 0.8139, 0.1701, 0.6603], ["O", 0.6543, 0.6881, 0.7143], ["O", 0.3843, 0.2463, 0.8428], ["Zr", 0.1325, 0.0023, 0.7515], ["O", 0.5008, 0.4742, 0.6638], ["Zr", 0.6132, 0.3361, 0.7561], ["N", 0.195, 0.8302, 0.8624], ["O", 0.6822, 0.9489, 0.7141], ["Zr", 0.6807, 0.5459, 0.691], ["O", 0.8187, 0.0682, 0.7629], ["O", 0.9351, 0.2028, 0.7069], ["O", 0.3478, 0.6664, 0.6606], ["N", 0.1087, 0.656, 0.7923], ["O", 0.7133, 0.3732, 0.6658], ["Zr", 0.5253, 0.3347, 0.933], ["O", 0.9251, 0.9277, 0.7154], ["La", 0.3298, 0.967, 0.9238], ["O", 0.469, 0.4248, 0.8985], ["O", 0.58, 0.167, 0.7768], ["La", 0.8235, 0.6815, 0.8085], ["N", 0.2458, 0.3883, 0.7196], ["O", 0.1541, 0.85, 0.663], ["O", 0.9351, 0.8903, 0.7728], ["O", 0.5341, 0.1597, 0.9064], ["O", 0.7919, 0.488, 0.7725], ["Zr", 0.9852, 0.5257, 0.7605], ["Zr", 0.6574, 0.5644, 0.8743], ["Zr", 0.3947, 0.3942, 0.8163], ["O", 0.4492, 0.959, 0.6619], ["N", 0.4286, 0.9295, 0.8167], ["Zr", 0.8445, 0.0198, 0.6833], ["O", 0.1431, 0.3234, 0.9576], ["O", 0.1201, 0.1703, 0.7669], ["O", 0.65, 0.7999, 0.9603], ["O", 0.8722, 0.6116, 0.7107], ["O", 0.7467, 0.2236, 0.855], ["O", 0.5563, 0.8459, 0.766], ["Zr", 0.3397, 0.3097, 0.691], ["O", 0.0347, 0.4642, 0.72], ["O", 0.8261, 0.6843, 0.9616], ["Zr", 0.0808, 0.4351, 0.936], ["O", 0.2809, 0.1338, 0.7174], ["O", 0.3412, 0.1566, 0.6625], ["Zr", 0.0445, 0.8906, 0.8713], ["O", 0.2075, 0.3531, 0.6626], ["Zr", 0.204, 0.5127, 0.6898], ["Zr", 0.1611, 0.5014, 0.8131], ["O", 0.663, 0.8668, 0.6608], ["La", 0.9656, 0.0841, 0.811], ["Zr", 0.0532, 0.2801, 0.7437], ["La", 0.453, 0.5662, 0.7477], ["Zr", 0.9799, 0.8039, 0.6897], ["O", 0.1868, 0.3271, 0.8286], ["O", 0.2462, 0.9872, 0.7803], ["Zr", 0.8849, 0.581, 0.9332], ["O", 0.3744, 0.7887, 0.9047], ["N", 0.0189, 0.3779, 0.7788], ["Zr", 0.6241, 0.046, 0.751], ["O", 0.2711, 0.6172, 0.9593], ["O", 0.458, 0.9741, 0.718], ["O", 0.9888, 0.5232, 0.9625], ["O", 0.8207, 0.6833, 0.6595], ["O", 0.6705, 0.6874, 0.7751], ["N", 0.6984, 0.9166, 0.8295], ["O", 0.7502, 0.9935, 0.9113], ["Zr", 0.495, 0.8358, 0.6891], ["O", 0.5304, 0.3904, 0.718], ["Zr", 0.5005, 0.7994, 0.8124], ["Zr", 0.2179, 0.6687, 0.8773], ["O", 0.3234, 0.6606, 0.8406], ["Zr", 0.7087, 0.135, 0.9296], ["Zr", 0.7617, 0.8561, 0.7491], ["O", 0.5533, 0.5551, 0.8365], ["Zr", 0.2108, 0.8491, 0.8145], ["O", 0.9806, 0.978, 0.6612], ["O", 0.7292, 0.4659, 0.9043], ["O", 0.0229, 0.4785, 0.6633], ["O", 0.0476, 0.8934, 0.8245], ["O", 0.9392, 0.7752, 0.9112], ["O", 0.036, 0.5881, 0.9052], ["La", 0.4461, 0.6312, 0.928], ["O", 0.4736, 0.3748, 0.7779], ["O", 0.5008, 0.4768, 0.9583], ["N", 0.9788, 0.047, 0.8643], ["O", 0.7206, 0.2646, 0.7264], ["Zr", 0.8232, 0.8514, 0.9367], ["O", 0.7734, 0.5014, 0.8477], ["O", 0.2068, 0.0543, 0.8953], ["Zr", 0.768, 0.9121, 0.8699], ["O", 0.6921, 0.364, 0.9579], ["O", 0.1436, 0.8661, 0.7191], ["O", 0.0481, 0.4837, 0.8506]]}, "structure_after_r2scan": {"lattice_angstrom": [[9.567, 5.524, 0.0], [-9.567, 5.524, 0.0], [0.0, 0.0, 45.115]], "sites_fractional": [["Ga", 0.0044, 0.5003, 0.6223], ["Ga", 0.1658, 0.8353, 0.6232], ["Ga", 0.9997, 0.9989, 0.6218], ["Ga", 0.1707, 0.3348, 0.6219], ["Ga", 0.3368, 0.6692, 0.6199], ["Ga", 0.3355, 0.1654, 0.622], ["Ga", 0.4987, 0.4987, 0.623], ["Ga", 0.6657, 0.8363, 0.6214], ["Ga", 0.4951, 0.9977, 0.623], ["Ga", 0.6721, 0.3391, 0.6246], ["Ga", 0.8334, 0.6693, 0.62], ["Ga", 0.8313, 0.168, 0.6201], ["N", 0.1677, 0.6699, 0.6083], ["N", 0.3313, 0.9985, 0.6077], ["N", 0.1681, 0.1661, 0.6084], ["N", 0.3359, 0.501, 0.6071], ["N", 0.5013, 0.8374, 0.6068], ["N", 0.5034, 0.3339, 0.6088], ["N", 0.6635, 0.6674, 0.6081], ["N", 0.8342, 0.0015, 0.6074], ["N", 0.662, 0.1677, 0.6089], ["N", 0.8376, 0.5024, 0.6081], ["N", 0.0014, 0.8347, 0.6073], ["N", 0.0025, 0.333, 0.6075], ["Ga", 0.1663, 0.6674, 0.5647], ["Ga", 0.333, 0.9995, 0.5646], ["Ga", 0.1669, 0.1666, 0.5648], ["Ga", 0.334, 0.4999, 0.5642], ["Ga", 0.5005, 0.8345, 0.5641], ["Ga", 0.501, 0.3335, 0.5651], ["Ga", 0.6654, 0.6665, 0.5646], ["Ga", 0.8336, 0.0001, 0.5642], ["Ga", 0.6649, 0.1669, 0.565], ["Ga", 0.8338, 0.4997, 0.5647], ["Ga", 0.0008, 0.8338, 0.5643], ["Ga", 0.0009, 0.3336, 0.5644], ["N", 0.0, 0.5, 0.5502], ["N", 0.1667, 0.8333, 0.5502], ["N", 0.0, 0.0, 0.5502], ["N", 0.1667, 0.3333, 0.5502], ["N", 0.3333, 0.6667, 0.5502], ["N", 0.3333, 0.1667, 0.5502], ["N", 0.5, 0.5, 0.5502], ["N", 0.6667, 0.8333, 0.5502], ["N", 0.5, 0.0, 0.5502], ["N", 0.6667, 0.3333, 0.5502], ["N", 0.8333, 0.6667, 0.5502], ["N", 0.8333, 0.1667, 0.5502], ["Ga", 0.0, 0.5, 0.5068], ["Ga", 0.1667, 0.8333, 0.5068], ["Ga", 0.0, 0.0, 0.5068], ["Ga", 0.1667, 0.3333, 0.5068], ["Ga", 0.3333, 0.6667, 0.5068], ["Ga", 0.3333, 0.1667, 0.5068], ["Ga", 0.5, 0.5, 0.5068], ["Ga", 0.6667, 0.8333, 0.5068], ["Ga", 0.5, 0.0, 0.5068], ["Ga", 0.6667, 0.3333, 0.5068], ["Ga", 0.8333, 0.6667, 0.5068], ["Ga", 0.8333, 0.1667, 0.5068], ["N", 0.1667, 0.6667, 0.4926], ["N", 0.3333, 1.0, 0.4926], ["N", 0.1667, 0.1667, 0.4926], ["N", 0.3333, 0.5, 0.4926], ["N", 0.5, 0.8333, 0.4926], ["N", 0.5, 0.3333, 0.4926], ["N", 0.6667, 0.6667, 0.4926], ["N", 0.8333, 1.0, 0.4926], ["N", 0.6667, 0.1667, 0.4926], ["N", 0.8333, 0.5, 0.4926], ["N", 0.0, 0.8333, 0.4926], ["N", 1.0, 0.3333, 0.4926], ["Ga", 0.1667, 0.6667, 0.4492], ["Ga", 0.3333, 1.0, 0.4492], ["Ga", 0.1667, 0.1667, 0.4492], ["Ga", 0.3333, 0.5, 0.4492], ["Ga", 0.5, 0.8333, 0.4492], ["Ga", 0.5, 0.3333, 0.4492], ["Ga", 0.6667, 0.6667, 0.4492], ["Ga", 0.8333, 1.0, 0.4492], ["Ga", 0.6667, 0.1667, 0.4492], ["Ga", 0.8333, 0.5, 0.4492], ["Ga", 0.0, 0.8333, 0.4492], ["Ga", 1.0, 0.3333, 0.4492], ["N", 0.0, 0.5, 0.435], ["N", 0.1667, 0.8333, 0.435], ["N", 0.0, 0.0, 0.435], ["N", 0.1667, 0.3333, 0.435], ["N", 0.3333, 0.6667, 0.435], ["N", 0.3333, 0.1667, 0.435], ["N", 0.5, 0.5, 0.435], ["N", 0.6667, 0.8333, 0.435], ["N", 0.5, 0.0, 0.435], ["N", 0.6667, 0.3333, 0.435], ["N", 0.8333, 0.6667, 0.435], ["N", 0.8333, 0.1667, 0.435], ["Ga", 0.0, 0.5, 0.3916], ["Ga", 0.1667, 0.8333, 0.3916], ["Ga", 0.0, 0.0, 0.3916], ["Ga", 0.1667, 0.3333, 0.3916], ["Ga", 0.3333, 0.6667, 0.3916], ["Ga", 0.3333, 0.1667, 0.3916], ["Ga", 0.5, 0.5, 0.3916], ["Ga", 0.6667, 0.8333, 0.3916], ["Ga", 0.5, 0.0, 0.3916], ["Ga", 0.6667, 0.3333, 0.3916], ["Ga", 0.8333, 0.6667, 0.3916], ["Ga", 0.8333, 0.1667, 0.3916], ["N", 0.1667, 0.6667, 0.3775], ["N", 0.3333, 1.0, 0.3775], ["N", 0.1667, 0.1667, 0.3775], ["N", 0.3333, 0.5, 0.3775], ["N", 0.5, 0.8333, 0.3775], ["N", 0.5, 0.3333, 0.3775], ["N", 0.6667, 0.6667, 0.3775], ["N", 0.8333, 1.0, 0.3775], ["N", 0.6667, 0.1667, 0.3775], ["N", 0.8333, 0.5, 0.3775], ["N", 0.0, 0.8333, 0.3775], ["N", 1.0, 0.3333, 0.3775], ["H", 0.3333, 1.0, 0.3548], ["H", 0.1667, 0.1667, 0.3548], ["H", 0.3333, 0.5, 0.3548], ["H", 0.5, 0.8333, 0.3548], ["H", 0.6667, 0.6667, 0.3548], ["H", 0.6667, 0.1667, 0.3548], ["H", 0.8333, 0.5, 0.3548], ["H", 0.0, 0.8333, 0.3548], ["H", 1.0, 0.3333, 0.3548], ["Ga", 0.9991, 0.5016, 0.0016], ["Ga", 0.1674, 0.8335, 0.0081], ["Ga", 0.9994, 0.0038, 0.9989], ["Ga", 0.1698, 0.3353, 0.9979], ["Ga", 0.3292, 0.6635, 0.9988], ["Ga", 0.3392, 0.1678, 0.9965], ["Ga", 0.5026, 0.4963, 0.9993], ["Ga", 0.6628, 0.8289, 0.0005], ["Ga", 0.5093, 0.0011, 0.9972], ["Ga", 0.6729, 0.3374, 0.999], ["Ga", 0.8306, 0.6671, 0.0022], ["Ga", 0.8385, 0.1718, 0.9997], ["N", 0.1657, 0.6664, 0.0156], ["N", 0.3385, 0.0006, 0.0124], ["N", 0.1713, 0.1671, 0.0121], ["N", 0.3362, 0.4992, 0.0135], ["N", 0.497, 0.8317, 0.0136], ["N", 0.5024, 0.3298, 0.0139], ["N", 0.6644, 0.664, 0.0154], ["N", 0.8312, 0.0005, 0.0139], ["N", 0.6695, 0.1694, 0.0136], ["N", 0.8344, 0.5026, 0.0153], ["N", 0.0009, 0.8366, 0.0146], ["N", 0.005, 0.3373, 0.0145], ["Ga", 0.1669, 0.6647, 0.0587], ["Ga", 0.3372, 0.0033, 0.0573], ["Ga", 0.168, 0.1675, 0.0561], ["Ga", 0.3338, 0.4994, 0.0566], ["Ga", 0.4993, 0.8331, 0.0568], ["Ga", 0.5006, 0.3332, 0.0568], ["Ga", 0.6651, 0.6658, 0.0579], ["Ga", 0.8325, 0.0002, 0.0571], ["Ga", 0.6673, 0.1674, 0.0567], ["Ga", 0.8327, 0.4995, 0.0579], ["Ga", 0.9983, 0.8341, 0.0583], ["Ga", 0.001, 0.3333, 0.0574], ["N", 0.0, 0.5, 0.0718], ["N", 0.1667, 0.8333, 0.0718], ["N", 0.0, 0.0, 0.0718], ["N", 0.1667, 0.3333, 0.0718], ["N", 0.3333, 0.6667, 0.0718], ["N", 0.3333, 0.1667, 0.0718], ["N", 0.5, 0.5, 0.0718], ["N", 0.6667, 0.8333, 0.0718], ["N", 0.5, 0.0, 0.0718], ["N", 0.6667, 0.3333, 0.0718], ["N", 0.8333, 0.6667, 0.0718], ["N", 0.8333, 0.1667, 0.0718], ["Ga", 0.0, 0.5, 0.1151], ["Ga", 0.1667, 0.8333, 0.1151], ["Ga", 0.0, 0.0, 0.1151], ["Ga", 0.1667, 0.3333, 0.1151], ["Ga", 0.3333, 0.6667, 0.1151], ["Ga", 0.3333, 0.1667, 0.1151], ["Ga", 0.5, 0.5, 0.1151], ["Ga", 0.6667, 0.8333, 0.1151], ["Ga", 0.5, 0.0, 0.1151], ["Ga", 0.6667, 0.3333, 0.1151], ["Ga", 0.8333, 0.6667, 0.1151], ["Ga", 0.8333, 0.1667, 0.1151], ["N", 0.1667, 0.6667, 0.1293], ["N", 0.3333, 1.0, 0.1293], ["N", 0.1667, 0.1667, 0.1293], ["N", 0.3333, 0.5, 0.1293], ["N", 0.5, 0.8333, 0.1293], ["N", 0.5, 0.3333, 0.1293], ["N", 0.6667, 0.6667, 0.1293], ["N", 0.8333, 1.0, 0.1293], ["N", 0.6667, 0.1667, 0.1293], ["N", 0.8333, 0.5, 0.1293], ["N", 0.0, 0.8333, 0.1293], ["N", 1.0, 0.3333, 0.1293], ["Ga", 0.1667, 0.6667, 0.1727], ["Ga", 0.3333, 1.0, 0.1727], ["Ga", 0.1667, 0.1667, 0.1727], ["Ga", 0.3333, 0.5, 0.1727], ["Ga", 0.5, 0.8333, 0.1727], ["Ga", 0.5, 0.3333, 0.1727], ["Ga", 0.6667, 0.6667, 0.1727], ["Ga", 0.8333, 1.0, 0.1727], ["Ga", 0.6667, 0.1667, 0.1727], ["Ga", 0.8333, 0.5, 0.1727], ["Ga", 0.0, 0.8333, 0.1727], ["Ga", 1.0, 0.3333, 0.1727], ["N", 0.0, 0.5, 0.1869], ["N", 0.1667, 0.8333, 0.1869], ["N", 0.0, 0.0, 0.1869], ["N", 0.1667, 0.3333, 0.1869], ["N", 0.3333, 0.6667, 0.1869], ["N", 0.3333, 0.1667, 0.1869], ["N", 0.5, 0.5, 0.1869], ["N", 0.6667, 0.8333, 0.1869], ["N", 0.5, 0.0, 0.1869], ["N", 0.6667, 0.3333, 0.1869], ["N", 0.8333, 0.6667, 0.1869], ["N", 0.8333, 0.1667, 0.1869], ["Ga", 0.0, 0.5, 0.2303], ["Ga", 0.1667, 0.8333, 0.2303], ["Ga", 0.0, 0.0, 0.2303], ["Ga", 0.1667, 0.3333, 0.2303], ["Ga", 0.3333, 0.6667, 0.2303], ["Ga", 0.3333, 0.1667, 0.2303], ["Ga", 0.5, 0.5, 0.2303], ["Ga", 0.6667, 0.8333, 0.2303], ["Ga", 0.5, 0.0, 0.2303], ["Ga", 0.6667, 0.3333, 0.2303], ["Ga", 0.8333, 0.6667, 0.2303], ["Ga", 0.8333, 0.1667, 0.2303], ["N", 0.1667, 0.6667, 0.2445], ["N", 0.3333, 1.0, 0.2445], ["N", 0.1667, 0.1667, 0.2445], ["N", 0.3333, 0.5, 0.2445], ["N", 0.5, 0.8333, 0.2445], ["N", 0.5, 0.3333, 0.2445], ["N", 0.6667, 0.6667, 0.2445], ["N", 0.8333, 1.0, 0.2445], ["N", 0.6667, 0.1667, 0.2445], ["N", 0.8333, 0.5, 0.2445], ["N", 0.0, 0.8333, 0.2445], ["N", 1.0, 0.3333, 0.2445], ["H", 0.3333, 1.0, 0.2671], ["H", 0.1667, 0.1667, 0.2671], ["H", 0.3333, 0.5, 0.2671], ["H", 0.5, 0.8333, 0.2671], ["H", 0.6667, 0.6667, 0.2671], ["H", 0.6667, 0.1667, 0.2671], ["H", 0.8333, 0.5, 0.2671], ["H", 0.0, 0.8333, 0.2671], ["H", 1.0, 0.3333, 0.2671], ["O", 0.3424, 0.5437, 0.7921], ["O", 0.9694, 0.9843, 0.9593], ["O", 0.8564, 0.2062, 0.9597], ["O", 0.2007, 0.46, 0.9009], ["Zr", 0.8552, 0.3356, 0.6895], ["La", 0.5413, 0.1597, 0.8291], ["O", 0.3743, 0.1625, 0.9561], ["La", 0.2057, 0.2382, 0.8792], ["Zr", 0.8488, 0.3925, 0.8683], ["O", 0.3578, 0.6742, 0.7149], ["O", 0.8167, 0.7283, 0.8586], ["Zr", 0.3144, 0.9976, 0.6944], ["O", 0.8741, 0.2968, 0.9064], ["O", 0.5432, 0.0106, 0.957], ["O", 0.6562, 0.7038, 0.9007], ["O", 0.8202, 0.1698, 0.661], ["O", 0.6622, 0.6866, 0.7147], ["O", 0.3801, 0.2468, 0.8415], ["Zr", 0.1339, 0.0065, 0.7562], ["O", 0.5045, 0.4756, 0.6641], ["Zr", 0.6193, 0.347, 0.755], ["N", 0.2169, 0.8363, 0.8652], ["O", 0.6736, 0.9429, 0.7168], ["Zr", 0.6851, 0.5443, 0.6909], ["O", 0.7794, 0.0459, 0.7687], ["O", 0.9226, 0.1963, 0.7103], ["O", 0.3511, 0.6724, 0.6603], ["N", 0.1082, 0.6565, 0.7881], ["O", 0.716, 0.375, 0.6653], ["Zr", 0.5277, 0.3252, 0.9334], ["O", 0.9224, 0.9296, 0.7176], ["La", 0.3446, 0.9606, 0.9169], ["O", 0.4584, 0.4034, 0.8993], ["O", 0.5892, 0.1823, 0.7778], ["La", 0.8347, 0.6788, 0.8083], ["N", 0.2479, 0.3897, 0.7189], ["O", 0.1538, 0.851, 0.6648], ["O", 0.9363, 0.8987, 0.7759], ["O", 0.5557, 0.1602, 0.9079], ["O", 0.7939, 0.4927, 0.7734], ["Zr", 0.9788, 0.5286, 0.7566], ["Zr", 0.6329, 0.5395, 0.8728], ["Zr", 0.3782, 0.3896, 0.8153], ["O", 0.4535, 0.9671, 0.6638], ["N", 0.4576, 0.9325, 0.8046], ["Zr", 0.8384, 0.0165, 0.6862], ["O", 0.1557, 0.3378, 0.9576], ["O", 0.1132, 0.1741, 0.7686], ["O", 0.6475, 0.7911, 0.9606], ["O", 0.879, 0.6154, 0.7123], ["O", 0.7628, 0.2188, 0.8459], ["O", 0.5422, 0.8061, 0.7653], ["Zr", 0.3412, 0.3089, 0.6911], ["O", 0.0408, 0.4662, 0.7183], ["O", 0.8298, 0.6809, 0.9617], ["Zr", 0.0546, 0.4072, 0.9338], ["O", 0.2844, 0.1379, 0.7194], ["O", 0.3381, 0.1548, 0.6632], ["Zr", 0.0485, 0.8774, 0.8708], ["O", 0.2095, 0.3543, 0.6623], ["Zr", 0.2087, 0.5165, 0.6886], ["Zr", 0.1471, 0.4992, 0.8099], ["O", 0.6617, 0.8685, 0.6619], ["La", 0.9287, 0.1062, 0.8121], ["Zr", 0.0616, 0.2889, 0.7428], ["La", 0.4565, 0.5625, 0.7469], ["Zr", 0.9807, 0.8085, 0.6918], ["O", 0.1725, 0.3287, 0.8287], ["O", 0.2488, 0.9928, 0.7856], ["Zr", 0.8841, 0.579, 0.9318], ["O", 0.3763, 0.7672, 0.9024], ["N", 0.0063, 0.3754, 0.7769], ["Zr", 0.5814, 0.0073, 0.7595], ["O", 0.2886, 0.641, 0.9599], ["O", 0.4495, 0.9692, 0.7214], ["O", 0.9922, 0.5193, 0.9608], ["O", 0.8266, 0.685, 0.6605], ["O", 0.6728, 0.6809, 0.7761], ["N", 0.693, 0.8942, 0.8299], ["O", 0.7567, 0.9803, 0.9108], ["Zr", 0.4949, 0.8381, 0.6904], ["O", 0.5281, 0.3952, 0.7181], ["Zr", 0.5013, 0.7733, 0.8111], ["Zr", 0.2117, 0.6551, 0.8767], ["O", 0.3025, 0.6793, 0.8344], ["Zr", 0.71, 0.1205, 0.9285], ["Zr", 0.7595, 0.853, 0.7513], ["O", 0.5161, 0.5553, 0.8391], ["Zr", 0.2276, 0.8332, 0.815], ["O", 0.9771, 0.9798, 0.6627], ["O", 0.7297, 0.4631, 0.9031], ["O", 0.0257, 0.4819, 0.6627], ["O", 0.0504, 0.8414, 0.8258], ["O", 0.9459, 0.7756, 0.9116], ["O", 0.029, 0.5738, 0.9037], ["La", 0.433, 0.6099, 0.9289], ["O", 0.475, 0.3737, 0.7791], ["O", 0.5007, 0.4671, 0.959], ["N", 0.974, 0.0254, 0.861], ["O", 0.7345, 0.3039, 0.725], ["Zr", 0.8181, 0.8422, 0.9365], ["O", 0.721, 0.4498, 0.8451], ["O", 0.2036, 0.045, 0.8952], ["Zr", 0.7669, 0.886, 0.8694], ["O", 0.6984, 0.3697, 0.9582], ["O", 0.1415, 0.873, 0.7218], ["O", 0.0346, 0.4895, 0.8475]]}, "definitions": "The barrier for holes is the channel's valence edge less the insulator's, and that for electrons is the insulator's conduction edge less the channel's. By our own rule, the glass's valence edge passes over one filled level for every 20 anions, which in oxides usually puts it 0.2 to 0.7 eV under the highest, and with nitrogen can put it further. Its conduction edge passes over up to as many empty levels that are spread over fewer than ten atoms.", "run_times": ["r²SCAN and HSE06 on the channel's crystal (4 atoms): 11 s on 16 vCPUs (Intel Xeon).", "melt, quench and vibrations of the glass with PET-MAD, 6 runs (98 atoms): 2,996 to 3,980 s each on 4 vCPUs (AMD EPYC).", "r²SCAN relaxation of the glass in the DFT code, 6 runs (98 atoms): 224 to 874 s each on 16 vCPUs (Intel Xeon).", "levels of the glass in the DFT code, once with HSE06 and twice with dielectric-dependent PBE0, 6 runs (98 atoms): 295 to 595 s each on 16 vCPUs (Intel Xeon).", "melt and quench of the insulator on the channel with PET-MAD, 10 runs (275 atoms): 1,145 to 1,849 s each on 16 vCPUs (AMD EPYC).", "r²SCAN relaxation of the stack in the DFT code, 10 runs (365 atoms): 373 to 1,210 s each on 16 vCPUs (Intel Xeon)."]}